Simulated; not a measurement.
{"formula": "Na4CdZnSi4O12", "space_group": "C2", "property": "orbital make-up of the electronic states", "method": {"name": "r²SCAN, with Löwdin's projections of the states", "program": "our DFT code", "known_error": "In our tests on 61 crystals, our DFT code and VASP agreed within 0.05 eV on a centre and 1 point on a share nine times in ten, but another choice of orbitals often changes a share by 10 to 60% of itself, and typically moves a centre by 0.1 eV, or by 0.3 for an early metal's d and 0.7 for a metal's p."}, "notes": ["Our DFT code projects the states on free atoms' orbitals, made orthogonal by Löwdin's method, and our own script averages over energy, so counts and shares are approximate.", "A shell's centre is the mean energy of the middle 80% of its filled states, over all its element's atoms, and its marks are the means around their 10% and 90% points. Its count includes its share of the bonds, so a formally empty shell has one too.", "What a shell has below the lowest energy that is counted, as in the 2s bands of N, O and F, is left out, so its count can be short.", "In our tests against measurement (in arXiv:1505.05245 and arXiv:2007.11150), r²SCAN put the d states of Zn and Cd 1.6 to 3.2 eV too high.", "Energies are from the valence-band top, and states are counted down to −12 eV, or −17 for Cd 4d and Zn 3d. A shell may have gaps between its marks, so its centre is a mean and needn't be a level. Weight in a distant band can pull a mark far out, and the centre too.", "The shares of the highest filled and the lowest empty state are means over any states that are degenerate with them. Those within 0.3 eV can differ, since a flatter band nearby can outweigh that state.", "The remaining notes are on the crystal's structure and ground state.", "The gap in r²SCAN is typically 20 to 30% too narrow, by our tests."], "caution": "Some of these results are doubtful; see the notes after them.", "structure": {"cell": {"a": 7.101, "b": 7.519, "c": 11.408, "beta": 107.4}, "sites": [["Na", "4c", 0.1496, 0, 0.3537], ["Na", "4c", 0.1865, 0.7342, 0.8355], ["Cd", "2a", 0, 0.9658, 0], ["Zn", "2b", 0, 0.7149, 0.5], ["Si", "4c", 0.1296, 0.4409, 0.3346], ["Si", "4c", 0.2072, 0.2, 0.8268], ["O", "4c", 0.0199, 0.2721, 0.2457], ["O", "4c", 0.0308, 0.5837, 0.6522], ["O", "4c", 0.1287, 0.8447, 0.1781], ["O", "4c", 0.2254, 0.0224, 0.7435], ["O", "4c", 0.2184, 0.144, 0.964], ["O", "4c", 0.2342, 0.8622, 0.538]], "relaxed_in": "r²SCAN", "starting_structure": "a calculated one from the Materials Project"}, "values": {"filled_shells": {"Cd 4d": {"electrons_per_atom": 9.9, "centre_eV": -6.02, "lower_mark_eV": -6.4, "upper_mark_eV": -3.9}, "Zn 3d": {"electrons_per_atom": 9.9, "centre_eV": -3.65, "lower_mark_eV": -4.9, "upper_mark_eV": -1.1}, "Si 3p": {"electrons_per_atom": 0.9, "centre_eV": -4.1, "lower_mark_eV": -6.8, "upper_mark_eV": -1.4}, "O 2p": {"electrons_per_atom": 5.2, "centre_eV": -2.37, "lower_mark_eV": -5.8, "upper_mark_eV": -0.4}}, "shares_within_0.3_eV_of_the_valence_band_top_percent": {"O 2p": 88, "Zn 3d": 6, "Cd 4d": 2, "Si 3p": 1, "the rest": 2}, "shares_within_0.3_eV_of_the_conduction_band_bottom_percent": {"O 2p": 8, "Si 3p": 1, "the rest": 91}, "shares_of_the_highest_filled_state_percent": {"O 2p": 88, "Cd 4d": 5, "Zn 3d": 4, "Si 3p": 1, "the rest": 2}, "shares_of_the_lowest_empty_state_percent": {"O 2p": 6, "the rest": 94}}, "ground_state": {"method": "r²SCAN", "program": "our DFT code", "energy_above_hull_meV_per_atom": 15, "magnetic_order": "none"}, "notes_on_the_results": {"notes": ["The rest of the states lies in shells that aren't named, such as most elements' outer s, or in no orbital, as between the atoms. At the conduction-band bottom it is so large that the named shells are a poor description. Most metals' empty p shells aren't projected on, so their neighbours' counts and shares take in part of that weight."]}, "run_times": {"this_property": ["Our DFT code, r²SCAN single point with density of states (22 atoms, 75 k-points, 605-point k-mesh for the density of states): 89 s on 16 vCPUs (Intel Xeon)."]}}